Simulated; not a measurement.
{"formula": "YScGa", "space_group": "P-62m", "property": "plasma frequency and Fermi velocity", "method": {"name": "r²SCAN", "program": "The DFT code and BoltzTraP2 26.3.1", "known_error": "In our tests on 28 metals, its plasma frequencies missed the measured ones by 13% in the median and were mostly too high, most of all in the magnets Fe and FeSn, at 1.7 and 2.6 times the measured."}, "notes": ["BoltzTraP2 interpolated the bands from 108 irreducible k-points. The sums over the Fermi surface are at 300 K, without spin–orbit coupling. The plasma frequency is Drude's, unscreened. All electrons are taken to have one mean free path λ, which isn't calculated. Correlations that make electrons heavier are left out.", "These are the figures of the magnetic order that is given, and can change much with that order.", "The remaining notes are on the crystal's structure and ground state.", "r²SCAN can give a metal moments that are too large, or that the real one lacks, and can choose the wrong order."], "values": {"plasma_frequency_eV": 2.17, "rms_fermi_velocity_1e5_m_per_s": 2.88, "resistivity_times_mean_free_path_1e-16_ohm_m2": 32.5, "lowest_plasma_frequency_eV": 1.76, "highest_plasma_frequency_eV": 2.81, "resistivity_times_mean_free_path_along_best_axis_1e-16_ohm_m2": 18.6, "resistivity_times_mean_free_path_along_worst_axis_1e-16_ohm_m2": 51.9, "spin_polarisation_of_current_percent": 27}, "structure": {"cell": {"a": 7.718, "c": 4.173}, "sites": [["Y", "3f", 0.4062, 0, 0], ["Sc", "3g", 0.7478, 0, 0.5], ["Ga", "1a", 0, 0, 0], ["Ga", "2d", "1/3", "2/3", 0.5]], "relaxed_in": "r²SCAN", "starting_structure": "a calculated one from the Alexandria database"}, "ground_state": {"method": "r²SCAN", "program": "dft", "energy_above_hull_meV_per_atom": 0, "magnetic_order": "ferromagnetic"}, "notes_on_the_results": {"notes": ["The plasma frequency is 1.76 eV in the ab plane and 2.81 along c, with a root mean square of 2.17.", "The resistivity times λ is 51.9 × 10⁻¹⁶ Ω m² in the ab plane and 18.6 along c, with a harmonic mean of 32.5.", "The mean plasma frequency is 1.73 eV for the majority spin and 1.31 eV for the minority spin, which add in squares. In these sums the two spins have 0.40 and 0.11 states per eV and atom, with root-mean-square velocities of 2.60 and 3.70 × 10⁵ m/s. With one relaxation time, the current's spin polarisation is 27%, in favour of the majority spin."]}, "run_times": {"this_property": ["r²SCAN single point with band energies, 3 runs (9 atoms, 576 k-points, spin-polarised): from 19 s (bands at 42 k-points) to 41 s (bands at 320 k-points) on 16 vCPUs (AMD EPYC), summing to 89 s.", "BoltzTraP2, band interpolation and Boltzmann transport, 2 runs (9 atoms, 15 bands): 3 s (42 irreducible k-points) and 3 s (108 irreducible k-points) on 4 vCPUs (AMD EPYC).", "Together these used 24 vCPU-minutes."]}}